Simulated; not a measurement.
{"formula": "SrBi3", "space_group": "C2/m", "property": "optical response and colour of a metal", "method": {"name": "r²SCAN+rVV10", "program": "dft", "known_error": "In our tests on 21 metals, its reflectance near 633 nm missed the measured one by 4 percentage points in the median, but by 19 to 28 in copper, TiN and AuAl₂, and in an earlier test by 38 in VN."}, "notes": ["The spectrum is that of independent particles, without local fields or spin–orbit coupling. The free electrons' damping isn't calculated, but taken as 0.1 eV. The transitions between bands are smeared by 0.1 eV, and their lifetimes, which would smooth peaks and dips, are left out.", "A reflectance is a flat surface's at normal incidence, and the colour is that of its mirror reflection in daylight. They and ε are means over polarisations. The film is free-standing and has that mean ε, and the sunlight is AM1.5G. The sphere is far smaller than the wavelength, and a value for a range is a mean over photon energy.", "The lowest plasmon is taken as the first energy at which ε₁ rises through zero with an ε₂ under 2, or under 5 if that zero is sharp. The strongest peak of energy loss can lie far higher. Over 8 eV ε₁ often grazes zero, so the plasmon can be many eV wide, and another zero could have counted. Its energy hasn't been tested against measurement."], "structure": {"cell": {"a": 10.611, "b": 8.59, "c": 6.537, "beta": 111.62}, "sites": [["Sr", "4i", 0.1626, 0, 0.2998], ["Bi", "4i", 0.4685, 0, 0.7571], ["Bi", "8j", 0.1376, 0.208, 0.778]], "relaxed_in": "r²SCAN+rVV10", "starting_structure": "a guess, made by putting other elements into a structure that a learned potential had relaxed, and scaling its cell"}, "values": {"unscreened_plasma_energy_of_free_electrons_eV": 3.07, "least_unscreened_plasma_energy_over_polarisations_eV": 1.82, "polarisation_of_plasmon_and_onset": "in the direction in which the crystal conducts best", "lowest_plasmon_eV": 12.15, "interband_onset_eV": null, "reflectance_percent": {"450 nm": 59, "550 nm": 58, "633 nm": 57, "650 nm": 56}, "permittivity_at_633_nm": {"ε1": 4.2, "ε2": 29}, "interband_ε2": {"0.5 eV": 22, "0.75 eV": 18, "1 eV": 21, "1.25 eV": 24, "1.5 eV": 27, "2 eV": 29, "3 eV": 13, "5 eV": 6.2}, "colour_CIELAB": {"L*": 81, "a*": 0, "b*": 0, "C*": 0}, "sunlight_absorbed_by_an_opaque_piece_percent": 45, "daylight_through_a_10_nm_film_percent": 18, "width_of_hyperbolic_range_eV": 0.0, "absorption_of_a_small_sphere_in_water_um2_per_um3": {"400 to 700 nm": 13, "700 to 1350 nm": 3.8}, "mean_interband_ε2_from_800_to_2500_nm": 22}, "ground_state": {"method": "r²SCAN+rVV10", "program": "dft", "energy_above_hull_meV_per_atom": 39, "magnetic_order": "none"}, "notes_on_the_results": {"notes": ["The free electrons' plasma energy is 3.07 eV (3.7 along b, 3.4 at 55° from c and 1.8 at 34° from a). The plasmon is given for light polarised in the direction in which the crystal conducts best. That polarisation's ε₁ first rises through zero at 0.70 eV, but with an ε₂ of 29 that is too damped to count as a plasmon. The lowest zero that is sharp, or has little loss, is the plasmon at 12.15 eV.", "Up to 8 eV, the mean ε₂ of the transitions between bands has a local peak of 29 at 1.7 eV. For light polarised in the direction in which the crystal conducts best, the ε₂ of the transitions between bands is already over 1 at 0.3 eV, the lowest energy that is looked at, so no onset is given. A clear window, in which it stays under 1 just above the plasmon, is looked for only where the plasmon lies under 5 eV.", "At 633 nm, by axis, ε is −4.0 + 33i at 46° from c, 5.8 + 34i along b and 11 + 19i at 24° from a. Depending on the polarisation, the reflectance runs from 47 to 63%, a contrast of 16 points.", "The absorption of a small sphere of it in water has no strong, clear peak between 0.5 and 5 eV, but rises to 86 μm² per μm³ by 5 eV. The sphere's plasmon needs ε₁ near −3.5 and a small ε₂.", "From 1.84 eV to 3.68 eV, ε₁ is negative for one polarisation and positive for another, and that is the widest of several such stretches. But to count as hyperbolic it has to be larger in size than ε₂ in both, and no such range is 0.05 eV wide. Within that stretch it comes nearest at 2.20 eV, where ε is −7.7 + 24i at 45° from c and 6.0 + 18i at 24° from a."]}, "run_times": {"this_property": ["r²SCAN+rVV10 single point with independent-particle optics (8 atoms, 245 k-points, 140 bands, k·p interpolation between the k-points): 86 s on 16 vCPUs (Intel Xeon)."]}}